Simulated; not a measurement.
{"formula": "C24H24N4O4Si", "space_group": "P-1", "property": "Bader charges", "method": {"name": "r²SCAN+rVV10, with Bader's analysis of the density", "program": "our DFT code", "known_error": "In our tests on over 100 crystals, our DFT code's and VASP's mean charges of an element differed by 0.01 e in the median, and by about 0.3 e at most, in perchlorates, where our DFT code's match a calculation with all the electrons."}, "notes": ["Sites are numbered by element in the order of the structure's list, and are given only where an element's atoms differ by 0.05 e or more.", "A Bader charge is not an oxidation state: in a salt it's usually smaller, and in an alloy it also counts how the atoms share the space.", "Our own script averages the atoms' charges, and gives any maximum of the density on a bond between two like atoms of a non-metal or metalloid to those atoms.", "The remaining notes are on the crystal's structure and ground state.", "In a crystal of molecules, the gap in r²SCAN+rVV10 was typically 35 to 45% narrower than by G₀W₀ in our tests."], "values": {"mean_charges_e": {"N": -1.59, "H": 0.06, "Si": 3.3, "C": 0.29, "O": -1.31}, "charges_of_unlike_sites_e": {"N1": -1.7, "N2": -1.49, "H1": 0.07, "H2": 0.06, "H3": 0.04, "H4": 0.05, "H5": 0.06, "H6": 0.09, "H7": 0.05, "H8": 0.05, "H9": 0.07, "H10": 0.03, "H11": 0.04, "H12": 0.07, "C1": 2.09, "C2": -0.04, "C3": -0.05, "C4": -0.03, "C5": -0.04, "C6": 0.33, "C7": -0.01, "C8": 0.69, "C9": -0.02, "C10": 0.61, "C11": 0.0, "C12": -0.04, "O1": -1.25, "O2": -1.38}, "mean_basin_volumes_Å3": {"N": 14.2, "H": 6.6, "Si": 2.7, "C": 10.1, "O": 16.3}}, "structure": {"cell": {"a": 7.572, "b": 8.728, "c": 8.982, "alpha": 80.79, "beta": 90.78, "gamma": 66.68}, "sites": [["N", "2i", 0.0254, 0.1887, 0.0406], ["N", "2i", 0.2313, 0.9439, 0.8942], ["H", "2i", 0.165, 0.0624, 0.3744], ["H", "2i", 0.1691, 0.3466, 0.3697], ["H", "2i", 0.1906, 0.8766, 0.62], ["H", "2i", 0.2157, 0.4352, 0.6121], ["H", "2i", 0.199, 0.6364, 0.3887], ["H", "2i", 0.2497, 0.2451, 0.8547], ["H", "2i", 0.3216, 0.3534, 0.0946], ["H", "2i", 0.3683, 0.7211, 0.4257], ["H", "2i", 0.3942, 0.1357, 0.1751], ["H", "2i", 0.4482, 0.526, 0.3592], ["H", "2i", 0.4788, 0.2608, 0.2633], ["H", "2i", 0.4589, 0.4154, 0.8908], ["Si", "1a", 0, 0, 0], ["C", "2i", 0.0422, 0.6837, 0.9101], ["C", "2i", 0.1852, 0.1028, 0.4792], ["C", "2i", 0.1896, 0.2614, 0.4766], ["C", "2i", 0.2018, -0.0028, 0.6166], ["C", "2i", 0.2148, 0.3114, 0.6118], ["C", "2i", 0.2259, 0.0484, 0.752], ["C", "2i", 0.2342, 0.2049, 0.7496], ["C", "2i", 0.289, 0.7474, 0.1935], ["C", "2i", 0.3295, 0.6498, 0.3508], ["C", "2i", 0.3895, 0.8056, 0.9406], ["C", "2i", 0.4101, 0.6985, 0.0819], ["C", "2i", 0.4411, 0.24, 0.1529], ["O", "2i", 0.102, 0.5563, 0.8601], ["O", "2i", 0.1343, 0.8876, 0.1727]], "relaxed_in": "r²SCAN+rVV10", "starting_structure": "a measured one from the Crystallography Open Database"}, "ground_state": {"method": "r²SCAN+rVV10", "program": "our DFT code", "energy_above_hull_meV_per_atom": 201, "magnetic_order": "none"}, "notes_on_the_results": {"notes": ["The basins leave out 2% of the cell, where the density is under 0.001 electrons per bohr³.", "The remaining notes are on the crystal's structure and ground state.", "Its volume ends 5% smaller than in the measured structure from which it began. The calculation leaves out thermal and zero-point expansion."]}, "run_times": {"this_property": ["Our DFT code, r²SCAN+rVV10 single point with Bader charges (57 atoms, 80 k-points): 41 s on 16 vCPUs (AMD EPYC)."]}}